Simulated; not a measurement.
{"formula": "Ca2HfTaP4", "space_group": "P2/m", "property": "Bader charges", "method": {"name": "r²SCAN, with Bader's analysis of the density", "program": "our DFT code", "known_error": "In our tests on over 100 crystals, our DFT code's and VASP's mean charges of an element differed by 0.01 e in the median, and by about 0.3 e at most, in perchlorates, where our DFT code's match a calculation with all the electrons."}, "notes": ["Sites are numbered by element in the order of the structure's list, and are given only where an element's atoms differ by 0.05 e or more.", "A Bader charge is not an oxidation state: in a salt it's usually smaller, and in an alloy it also counts how the atoms share the space.", "Our own script averages the atoms' charges, and gives any maximum of the density on a bond between two like atoms of a non-metal or metalloid to those atoms.", "Electrons between the atoms, as in an electride, count as an atom's unless the density has a maximum there.", "The values leave out spin–orbit coupling."], "structure": {"cell": {"a": 6.495, "b": 3.743, "c": 6.926, "beta": 108.08}, "sites": [["Ca", "1a", 0, 0, 0], ["Ca", "1e", 0.5, 0.5, 0], ["Hf", "1f", 0, 0.5, 0.5], ["Ta", "1g", 0.5, 0, 0.5], ["P", "2m", 0.2467, 0, 0.721], ["P", "2n", 0.2666, 0.5, 0.2817]], "relaxed_in": "r²SCAN", "starting_structure": "a calculated one from the Alexandria database"}, "values": {"mean_charges_e": {"Ca": 1.4, "Hf": 1.92, "Ta": 1.72, "P": -1.61}, "charges_of_unlike_sites_e": {"P1": -1.64, "P2": -1.58}, "mean_basin_volumes_Å3": {"Ca": 13.0, "Hf": 13.3, "Ta": 14.2, "P": 26.7}}, "ground_state": {"method": "r²SCAN", "program": "our DFT code", "energy_above_hull_meV_per_atom": 54, "magnetic_order": "none"}, "run_times": {"this_property": ["Our DFT code, r²SCAN single point with Bader charges (8 atoms, 560 k-points): 12 s on 16 vCPUs (AMD EPYC)."]}}